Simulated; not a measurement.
{"formula": "Ca2LaBiO6", "space_group": "R-3", "property": "electronic permittivity and Born charges", "method": {"name": "HSE06 perturbation theory, with the ions held, on the structure from r²SCAN", "program": "dft", "known_error": "In our tests of HSE06 on 19 crystals without moments, the electronic permittivity was typically 2% from the measured one, and at worst 35% too low."}, "notes": ["The indices and the reflectance, at normal incidence, hold well below the gap and above the vibrations, and the polarisability is by Clausius and Mossotti's relation. A single permittivity is a mean over directions, and the single index and the reflectance follow from the mean electronic permittivity. The principal indices are listed lowest first, and the birefringence is their spread.", "Tensors have x along a and y in the plane of a and b, and a Born tensor is that of the atom at its site's listed position, with a row for each direction of the field.", "The structure's stability wasn't tested in HSE06.", "The values leave out spin–orbit coupling.", "The remaining notes are on the crystal's structure and ground state.", "The gap in r²SCAN is typically 20 to 30% too narrow, by our tests."], "values": {"electronic_permittivity": 3.87, "refractive_index": 1.97, "principal_refractive_indices": [1.967, 1.967, 1.969], "birefringence": 0.002, "reflectance_below_the_gap": 0.106, "electronic_polarisability_Å3_per_formula_unit": 18.0, "electronic_permittivity_tensor": [[3.87, 0, 0], [0, 3.87, 0], [0, 0, 3.88]], "born_charges_e": [{"site": "Ca", "mean": 2.34, "tensor": [[2.42, 0.17, 0], [-0.17, 2.42, 0], [0, 0, 2.19]]}, {"site": "La", "mean": 4.39, "tensor": [[4.73, -0.63, 0], [0.63, 4.73, 0], [0, 0, 3.73]]}, {"site": "Bi", "mean": 4.86, "tensor": [[4.55, 0.41, 0], [-0.41, 4.55, 0], [0, 0, 5.48]]}, {"site": "O", "mean": -2.32, "tensor": [[-1.97, 0.15, 0.14], [0.19, -2.74, -0.78], [0.11, -0.8, -2.26]]}]}, "structure": {"cell": {"a": 6.012, "c": 14.76}, "sites": [["Ca", "6c", 0, 0, 0.2837], ["La", "3a", 0, 0, 0], ["Bi", "3b", 0, 0, 0.5], ["O", "18f", 0.0223, 0.2892, 0.5874]], "relaxed_in": "r²SCAN", "starting_structure": "a calculated one from the Alexandria database"}, "ground_state": {"method": "r²SCAN", "program": "dft", "energy_above_hull_meV_per_atom": 71, "magnetic_order": "none"}, "notes_on_the_results": {"notes": ["The remaining notes are on the crystal's structure and ground state.", "The crystal lies 71 meV per atom above another structure of this formula, one from our own calculations in space group P2_1."]}, "run_times": {"this_property": ["HSE06 single point (10 atoms, 16 k-points): 6 s on 16 vCPUs (AMD EPYC).", "HSE06 DFPT permittivity and Born charges with their ground state (10 atoms, 16 k-points, further k-points of its own for the field's response): 28 s on 16 vCPUs (AMD EPYC).", "Together these used 9.1 vCPU-minutes."]}}